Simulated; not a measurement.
{"formula": "La2SiO5", "space_group": "P2_1/c", "property": "phonon spectrum", "method": {"name": "harmonic phonons by finite displacements in r²SCAN", "program": "The DFT code for the forces and phonopy 4.13 for the interpolation, with our own scripts for the force constants and sums", "known_error": "In our tests of r²SCAN on insulators without moments, the highest optical frequency at Γ, without any longitudinal shift, was typically 1.3% from the measured one (91 crystals) and the entropy at 298 K 1.2% (62), with nine in ten within about 6 and 4%, but one soft polar mode was 30% too low."}, "notes": ["The force constants are from frozen waves at 8 distinct wavevectors, on a superlattice that is at least 8 Å across.", "The LO–TO splitting is from Born charges and ε∞ found by perturbation theory with r²SCAN.", "The optical frequencies at Γ are without the shift of the longitudinal modes.", "On a superlattice under 10 Å across the displacements may be off by 5% or more, since it has few of the long waves on which they rest.", "The sums over the modes are given whether or not the crystal survives to each temperature, and leave out anharmonicity and thermal expansion.", "An instability between the calculated wavevectors could be missed, as could a weak one to a uniform strain.", "The Debye temperature is that of a Debye spectrum with the same mean frequency, and can lie far from the usual one, which rests on the sound waves.", "The dispersion's lines are in the reciprocal axes of the conventional cell, and run from Γ up to the wave that doubles the primitive cell. A point with * is interpolated, which is least sure for the lowest branches, and can make a real mode imaginary. At ζ = 0 the longitudinal modes have their shift for that direction. On a superlattice under 10 Å across, a low mode with * can be off by half or more, as one was in our test of HfVGe. Only the lowest and the highest modes are listed, and … stands for the rest.", "Wavevectors q are in the reciprocal axes of the conventional cell.", "The remaining notes are on the crystal's structure and ground state.", "A crystal with this formula and space group has been made, but this one began from another, predicted structure, and needn't have the same arrangement of atoms.", "The gap in r²SCAN is typically 20 to 30% too narrow, by our tests."], "values": {"has_imaginary_modes": false, "highest_frequency_cm-1": 987, "optical_frequencies_at_gamma_cm-1": [74, 77, 78, 78, 79, 92, 96, 96, 100, 102, 103, 103, 108, 114, 115, 131, 139, 141, 155, 163, 170, 170, 170, 172, 177, 177, 190, 194, 195, 200, 201, 204, 205, 223, 227, 237, 239, 239, 244, 245, 253, 253, 290, 295, 296, 301, 301, 319, 321, 349, 351, 354, 358, 364, 367, 377, 389, 395, 397, 412, 429, 442, 469, 471, 474, 487, 487, 498, 505, 515, 523, 529, 531, 531, 538, 553, 565, 793, 796, 800, 800, 835, 839, 848, 849, 870, 870, 888, 912, 915, 952, 955, 962], "highest_longitudinal_frequency_at_gamma_cm-1": 987, "frequencies_at_zone_boundary_cm-1": {"q = (0, 1/2, 1/2)": [44, 44, 59, 59, 69, 69, 79, 79, 82, 82, 102, 102, 105, 105, 116, 116, 124, 124, 134, 134, 161, 161, 162, 162, 171, 171, 172, 172, 183, 183, 187, 187, 211, 211, 217, 217, 223, 223, 230, 230, 237, 237, 250, 250, 288, 288, 304, 304, 308, 308, 322, 322, 353, 353, 354, 354, 369, 369, 382, 382, 393, 393, 429, 429, 468, 468, 470, 470, 490, 490, 490, 490, 524, 524, 534, 534, 553, 553, 554, 554, 800, 800, 800, 800, 841, 841, 847, 847, 879, 879, 901, 901, 933, 933, 981, 981], "q = (0, 1/2, 0)": [45, 45, 51, 51, 68, 68, 83, 83, 94, 94, 96, 96, 103, 103, 108, 108, 119, 119, 135, 135, 147, 147, 165, 165, 170, 170, 172, 172, 185, 185, 193, 193, 206, 206, 215, 215, 225, 225, 237, 237, 239, 239, 250, 250, 281, 281, 299, 299, 314, 314, 320, 320, 348, 348, 354, 354, 373, 373, 386, 386, 397, 397, 441, 441, 452, 452, 478, 478, 486, 486, 493, 493, 525, 525, 537, 537, 546, 546, 563, 563, 795, 795, 800, 800, 838, 838, 850, 850, 879, 879, 914, 914, 934, 934, 973, 973], "q = (0, 0, 1/2)": [48, 48, 52, 52, 65, 65, 80, 80, 88, 88, 94, 94, 97, 97, 109, 109, 124, 124, 137, 137, 164, 164, 169, 169, 170, 170, 176, 176, 181, 181, 186, 186, 199, 199, 220, 220, 228, 228, 234, 234, 245, 245, 252, 252, 291, 291, 296, 296, 307, 307, 320, 320, 350, 350, 357, 357, 371, 371, 383, 383, 393, 393, 432, 432, 469, 469, 476, 476, 487, 487, 504, 504, 517, 517, 529, 529, 539, 539, 560, 560, 800, 800, 802, 802, 840, 840, 848, 848, 870, 870, 902, 902, 942, 942, 973, 973], "q = (1/2, 0, 0)": [61, 65, 74, 78, 88, 96, 97, 104, 109, 111, 113, 114, 115, 118, 122, 124, 131, 134, 137, 142, 144, 149, 154, 155, 160, 166, 168, 171, 176, 178, 181, 185, 187, 207, 208, 211, 212, 214, 218, 220, 230, 237, 243, 247, 252, 252, 253, 264, 282, 303, 309, 314, 346, 352, 362, 365, 378, 395, 398, 410, 420, 422, 427, 438, 446, 453, 467, 472, 482, 490, 495, 499, 504, 517, 523, 527, 542, 550, 566, 567, 792, 799, 805, 813, 849, 853, 863, 872, 893, 894, 897, 899, 929, 932, 932, 941], "q = (1/2, 1/2, 0)": [66, 66, 78, 78, 90, 90, 99, 99, 111, 111, 114, 114, 122, 122, 125, 125, 128, 128, 145, 145, 152, 152, 153, 153, 158, 158, 170, 170, 179, 179, 186, 186, 194, 194, 206, 206, 212, 212, 218, 218, 235, 235, 240, 240, 247, 247, 268, 268, 289, 289, 312, 312, 347, 347, 362, 362, 392, 392, 406, 406, 413, 413, 441, 441, 455, 455, 456, 456, 487, 487, 494, 494, 519, 519, 519, 519, 556, 556, 562, 562, 798, 798, 804, 804, 851, 851, 869, 869, 893, 893, 899, 899, 930, 930, 937, 937], "q = (1/2, 1/2, 1/2)": [70, 70, 74, 74, 95, 95, 96, 96, 110, 110, 113, 113, 121, 121, 124, 124, 133, 133, 142, 142, 150, 150, 154, 154, 166, 166, 167, 167, 180, 180, 182, 182, 199, 199, 202, 202, 218, 218, 223, 223, 231, 231, 233, 233, 255, 255, 258, 258, 298, 298, 304, 304, 357, 357, 357, 357, 397, 397, 398, 398, 416, 416, 436, 436, 455, 455, 456, 456, 488, 488, 496, 496, 515, 515, 520, 520, 555, 555, 563, 563, 801, 801, 802, 802, 858, 858, 862, 862, 894, 894, 899, 899, 932, 932, 935, 935], "q = (1/2, 0, 1/2)": [74, 74, 77, 77, 84, 84, 99, 99, 106, 106, 113, 113, 120, 120, 130, 130, 132, 132, 140, 140, 147, 147, 153, 153, 162, 162, 171, 171, 173, 173, 181, 181, 202, 202, 210, 210, 217, 217, 226, 226, 228, 228, 235, 235, 250, 250, 259, 259, 297, 297, 308, 308, 356, 356, 359, 359, 389, 389, 406, 406, 417, 417, 430, 430, 446, 446, 475, 475, 488, 488, 497, 497, 507, 507, 526, 526, 546, 546, 567, 567, 796, 796, 809, 809, 855, 855, 863, 863, 894, 894, 899, 899, 930, 930, 937, 937]}, "dispersion_cm-1": {"(ζ, 0, 0)": {"ζ = 0": [0, 0, 0, 74, 77, 78, 78, 79, 92, 96, 96, 100, 102, 103, 104, 108, 114, "…", 915, 921, 952, 955, 965], "ζ = 1/4*": [59, 59, 72, 73, 79, 80, 83, 95, 97, 101, 102, 104, 112, 115, 117, "…", 913, 926, 934, 938, 946], "ζ = 1/2": [61, 65, 74, 78, 88, 96, 97, 105, 109, 111, 113, 113, 115, 118, 122, "…", 899, 929, 932, 932, 941]}, "(0, ζ, 0)": {"ζ = 0": [0, 0, 0, 74, 77, 78, 78, 79, 92, 96, 96, 100, 102, 103, 103, 108, 114, "…", 915, 922, 952, 962, 977], "ζ = 1/4*": [23, 27, 41, 63, 71, 75, 80, 85, 90, 92, 97, 100, 102, 104, 104, "…", 915, 925, 945, 968, 976], "ζ = 1/2": [45, 45, 51, 51, 68, 68, 83, 83, 94, 94, 96, 96, 103, 103, 108, 108, 119, 119, 135, 135, 147, 147, 165, 165, 170, 170, 172, 172, 185, 185, "…", 850, 850, 879, 879, 914, 914, 934, 934, 973, 973]}, "(0, 0, ζ)": {"ζ = 0": [0, 0, 0, 74, 78, 78, 78, 79, 92, 96, 96, 100, 102, 103, 103, 108, 114, 115, "…", 915, 922, 952, 955, 982], "ζ = 1/4*": [25, 28, 39, 67, 70, 78, 78, 80, 86, 91, 91, 96, 99, 106, 107, "…", 907, 907, 932, 949, 962, 980], "ζ = 1/2": [48, 48, 52, 52, 65, 65, 80, 80, 88, 88, 94, 94, 97, 97, 109, 109, 124, 124, 137, 137, 164, 164, 169, 169, 170, 170, 176, 176, 181, 181, "…", 848, 848, 870, 870, 902, 902, 942, 942, 973, 973]}}, "density_of_states": {"bin_width_cm-1": 50, "percent_of_modes": [1, 9, 12, 13, 11, 5, 4, 8, 5, 6, 6, 3, 0, 0, 0, 2, 3, 5, 5, 1]}, "mean_frequency_cm-1": 373, "mean_frequency_by_element_cm-1": {"La": 134, "Si": 568, "O": 429}, "debye_temperature_of_the_mean_frequency_K": 715, "widest_gap_cm-1": 223, "branch_groups": [{"branches": 80, "range_cm-1": [0, 569], "kinetic_energy_percent": {"O": 61, "La": 30}}, {"branches": 4, "range_cm-1": [792, 822], "kinetic_energy_percent": {"O": 82, "Si": 18}}, {"branches": 12, "range_cm-1": [835, 987], "kinetic_energy_percent": {"O": 63, "Si": 37}}], "zero_point_energy_meV_per_atom": 69.3, "vibrational_free_energy_meV_per_atom": {"50 K": 69, "100 K": 67, "200 K": 57, "298 K": 39, "600 K": -52, "1000 K": -226}, "vibrational_entropy_J_per_K_mol_atoms": {"50 K": 1.7, "100 K": 5.9, "200 K": 14.2, "298 K": 21.0, "600 K": 35.6, "1000 K": 47.7}, "isochoric_heat_capacity_J_per_K_mol_atoms": {"50 K": 3.6, "100 K": 8.8, "200 K": 15.2, "298 K": 18.7, "600 K": 22.8, "1000 K": 24.1}, "isochoric_specific_heat_at_298_K_J_per_g_K": 0.388, "mean_on_site_force_constant_N_per_m": {"La": 190, "Si": 687, "O": 228}, "rms_displacement_along_one_axis_at_298_K_Å": {"La": 0.075, "Si": 0.069, "O": 0.093}, "rms_displacement_along_one_axis_at_0_K_Å": {"La": 0.033, "Si": 0.042, "O": 0.059}, "rms_displacement_by_axis_at_298_K_Å": {"La": {"a": 0.072, "b": 0.071, "c": 0.081}, "Si": {"a": 0.074, "b": 0.066, "c": 0.067}, "O": {"a": 0.089, "b": 0.092, "c": 0.097}}}, "structure": {"cell": {"a": 4.28, "b": 10.501, "c": 10.494, "beta": 90.72}, "sites": [["La", "4e", 0.2398, 0.0626, 0.139], ["La", "4e", 0.2447, 0.7081, 0.0787], ["Si", "4e", 0.3325, 0.1359, 0.7004], ["O", "4e", 0.2322, 0.2476, 0.2987], ["O", "4e", 0.2336, 0.5137, 0.2216], ["O", "4e", 0.2471, 0.5973, 0.4821], ["O", "4e", 0.2617, 0.1863, 0.5557], ["O", "4e", 0.2928, 0.6339, 0.7675]], "relaxed_in": "r²SCAN", "starting_structure": "a calculated one from the Alexandria database"}, "ground_state": {"method": "r²SCAN", "program": "dft", "energy_above_hull_meV_per_atom": 66, "magnetic_order": "none"}, "notes_on_the_results": {"notes": ["The zone's boundary is listed only where a wave doubles the cell. The softest mode there has 77% of its kinetic energy on La and 19% on O.", "The remaining notes are on the crystal's structure and ground state.", "The crystal lies 66 meV per atom above another structure of this formula, one from the Materials Project in space group P2_1/c too but with its atoms arranged differently."]}, "run_times": {"this_property": ["r²SCAN single point (32 atoms, 32 k-points): 33 s on 4 vCPUs (AMD EPYC).", "r²SCAN single point, 216 runs: from 11 s (32 atoms, 32 k-points) to 73 s (64 atoms, 16 k-points) on 16 vCPUs, summing to 2.1 h.", "r²SCAN DFPT permittivity and Born charges with their ground state (32 atoms, 24 k-points, further k-points of its own for the field's response): 38 s on 16 vCPUs (AMD EPYC).", "phonopy, phonon spectrum and thermal properties from given force constants (32 atoms): 9 s on 4 vCPUs (AMD EPYC).", "phonopy, phonon density of states from given force constants (32 atoms): 4 s on 4 vCPUs (AMD EPYC).", "phonopy, phonon dispersion from given force constants (32 atoms): 2 s on 4 vCPUs (AMD EPYC).", "Together these used 34 vCPU-hours."]}}